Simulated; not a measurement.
{"formula": "Bi6Cr2O15", "space_group": "Ccc2", "property": "large polarons", "method": {"name": "r²SCAN, by Fröhlich's model and Feynman's solution of it, from the band masses, the Born charges and the vibrations at Γ", "program": "dft", "known_error": "In our tests on six simple semiconductors and halides, the electrons' coupling lay within 20% of the value that follows from measurements in five (listed by Devreese, arXiv:cond-mat/0004497) and was half of it in CuCl (whose measured phonon we took from memory), and holes, edges of d or f bands and compounds of Pb, Bi or Po weren't tested."}, "notes": ["Spin–orbit coupling is left out. Where an edge is made of the levels of Bi, other than s levels, it can change that carrier's mass severalfold, and the other values change with the mass.", "Masses are in electron masses, at the polar phonons' energy from each band edge, and α is the Fröhlich coupling. The model leaves out short-range forces, which can trap a carrier whatever its α.", "Here k is in the reciprocal vectors of the cell that is given."], "values": {"electron_frohlich_coupling": 5.86, "electron_polaron_binding_meV": null, "electron_polaron_mass_m_e": null, "hole_frohlich_coupling": 8.81, "hole_polaron_binding_meV": null, "hole_polaron_mass_m_e": null, "mean_longitudinal_polar_phonon_meV": 39}, "structure": {"cell": {"a": 12.466, "b": 19.912, "c": 5.921}, "sites": [["Bi", "8d", 0.0993, 0.2015, -0.0005], ["Bi", "8d", 0.1081, 0.0642, 0.3989], ["Bi", "8d", 0.1817, 0.4326, 1], ["Cr", "8d", 0.131, 0.3378, 0.5285], ["O", "4a", 0, 0, 0.2231], ["O", "8d", 0.0104, 0.1568, 0.2768], ["O", "8d", 0.0493, 0.275, 0.5871], ["O", "8d", 0.0679, 0.4088, 0.5349], ["O", "8d", 0.1555, 0.097, 0.0517], ["O", "8d", 0.1867, 0.3279, 0.2794], ["O", "8d", 0.2245, 0.3408, 0.7301], ["O", "8d", 0.2478, 0.4982, 0.2642]], "relaxed_in": "r²SCAN", "starting_structure": "a calculated one from the Materials Project"}, "ground_state": {"method": "r²SCAN", "program": "dft", "energy_above_hull_meV_per_atom": 0, "magnetic_order": "none"}, "notes_on_the_results": {"notes": ["ε∞ is 4.80 and ε₀ is 22.0, and 1/ε∞ − 1/ε₀, as a mean over directions, is 0.162. The longitudinal polar modes that screen most lie between 13 and 114 meV. One mean stands for them only roughly.", "Electrons, at Γ: the conductivity mass is 3.8, and α uses ⟨√m⟩² = 3.1. Summed over the polar modes, α is 5.86, and with a mean phonon of 38 meV the length √(ħ/2mω) is 5.7 Å. The polaron is bound by 250 meV, and its mass is 27. With the band's anisotropy, the coupling adds to the polaron's mass, to first order, as α = 6.53 would in a round band. By direction and band, the masses run from about 1.5 to 5.5 or more, so one mass stands for them only roughly. The polaron's binding and mass count as no value, since so strongly coupled a carrier may well trap itself and hop, which a large polaron's model doesn't describe.", "Holes, at a point near k = (0.6, 0, 0): the conductivity mass is 7.0, and α uses ⟨√m⟩² = 7.1. Summed over the polar modes, α is 8.81, and with a mean phonon of 39 meV the length √(ħ/2mω) is 3.7 Å. The polaron is bound by 432 meV, and its mass is 550. With the band's anisotropy, the coupling adds to the polaron's mass, to first order, as α = 10.79 would in a round band. By direction and band, the masses run from about 3.4 to 20 or more, so one mass stands for them only roughly. The polaron's binding and mass count as no value, since so strongly coupled a carrier may well trap itself and hop, which a large polaron's model doesn't describe.", "Each band within 0.12 eV of an edge is calculated out to 0.4 Å⁻¹ from it, and interpolated smoothly between the calculated directions. The conductivity mass is from the carriers' mean squared speed in those bands, by Boltzmann's weights. Their kT is set to two fifths of the phonons' energy, so that a parabolic band's current would be carried at that energy.", "For the coupling and the range of masses, a band is taken as a parabola in each direction, which understates α and the polaron's mass where it flattens further out. Where it doesn't reach the phonons' energy, the parabola is fitted where it comes nearest to that, and is rough. In the coupling, a split-off band counts by its Boltzmann factor at 300 K, or is left out if it's over 0.04 eV away and flat in some direction. A polaron's mass is the conductivity mass times the factor that Feynman's whole solution gives for the ellipsoid that best fits its band.", "The remaining notes are on the crystal's structure and ground state.", "Without spin–orbit coupling, a wide gap in r²SCAN of an oxide of Bi is typically within about 10% of the measured edge of absorption."]}, "run_times": {"this_property": ["r²SCAN DFPT Γ-point phonons, permittivity and Born charges with their ground state (46 atoms, 24 k-points, further k-points of its own for the field's response): 9.4 min on 16 vCPUs (Intel Xeon).", "r²SCAN DFPT Γ-point phonons with their ground state (46 atoms, 96 k-points): 26 min on 16 vCPUs (AMD EPYC).", "r²SCAN single point with band energies, 2 runs (46 atoms, 16 k-points): 1.8 min (bands at 56 k-points) and 3.1 min (bands at 98 k-points) on 16 vCPUs (Intel Xeon).", "Together these used 11 vCPU-hours."]}}